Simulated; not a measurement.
{"material": "amorphous SiO₂/largely crystalline HfO₂ with an oxide layer of 75% B and 25% P", "family": "dipole layers between amorphous silica and largely crystalline hafnia", "design": {"dopant": "P", "codopant": "B", "share": 75}, "added_cations_1e14_per_cm2": {"B": 5.44, "P": 1.81}, "method": "Learned potentials made this structure. NEP89 quenched the two films, and PET-MAD relaxed them, and then, with every mass set to 25 u, melted the middle of the stack at 5000 K, held it at 3200 K for 4.5 ps, cooled it to 1400 K in 9 ps and then to 100 K, and relaxed it. r²SCAN at 500 eV (PAW, Γ point, dipole correction) then relaxed it for up to 12 steps, towards 0.12 eV/Å. Atoms tagged 0 stayed where the potentials put them, and those tagged 2 moved as one body. The undoped stacks' and crystalline oxides' values were calculated beforehand in the DFT code, with the same PAW files. A threshold shift is the vacuum step of a blank, which is the same stack with a layer of HfO₂, less this stack's. In trials with P alone, no chain of bonds joined the silica to the hafnia in 3 of 16 cells. The shift of such a cell is that of two separate faces with the oxide between them, and not of a bonded gate stack.", "check_against_measurements": "This method missed its check: for six elements, differences between mean shifts were 0.32 V off, where 0.25 was allowed and predicting no change gives 0.44. That supports a large change's direction, and not its size. The other quantities are unchecked. No measured shift was compared for B. No measured shift was compared for P.", "limits": "There is no silicon channel, gate metal or fixed charge, and the layer was put at the interface by hand. The potentials have no explicit long-range electrostatics. PET-MAD's energies favour large dipoles more than r²SCAN's do, so it probably exaggerates differences between layers. The slab's free faces can set its gap. The melt's height is fixed by an assumed volume for each oxide, which the added thickness mostly repeats.", "note": "This is one small glass. Its step scatters from glass to glass by 0.6 to 1.2 V, depending on the layer, so only the mean of many is a prediction. A state's shares are as the DFT code divides it among the atoms, and another division would give other shares.", "zero_of_the_shifts": "The blank only adds HfO₂ to HfO₂, which should shift nothing, yet its vacuum step lies 0.26 ± 0.05 V from that of the stack with no layer, for an unknown cause. So the zero of these shifts is unsure by about that much, and those from the blank were mostly more negative than the measured ones.", "threshold_shift_of_all_cells_V": {"mean": -0.31, "standard_error": 0.099, "cells": 124, "mean_from_the_stack_with_no_layer": -0.061}, "r2SCAN": {"vacuum_step_hafnia_less_silica_eV": -0.432, "slab_gap_eV": 4.07, "highest_filled_state_shares": {"Si": 0.0, "O": 0.93, "Hf": 0.01, "B": 0.01, "P": 0.05}, "lowest_empty_state_shares": {"Si": 0.0, "O": 0.39, "Hf": 0.61, "B": 0.0, "P": 0.0}, "threshold_shift_V": -1.096, "largest_force_left_eV_per_angstrom": 0.202, "dopants": {"B": {"effective_coordination_number": 2.84, "oxygen_bond_angstrom": 1.367, "share_of_its_oxygens_on_Si": 0.47, "share_of_its_oxygens_on_Hf": 0.41}, "P": {"effective_coordination_number": 3.86, "oxygen_bond_angstrom": 1.538, "share_of_its_oxygens_on_Si": 0.38, "share_of_its_oxygens_on_Hf": 0.25}}, "Si_O_Si_bridges": 41, "oxygens_on_one_Si": 14, "O_O_bonds": 0}, "structure_from_the_learned_potentials": {"cell_angstrom": [10.5, 10.5, 29.0], "elements": "Si O O O O O O O O O Si O Si O O Si Si Si O O O O Si O O O O O Si O O Si O O O Si Si O O O O O O O O Si O Si O O Si Si Si O Si Si Si Si O O Si O O Si O O O Si O O Si O O O Hf Hf Hf O O Hf Hf O O O O Hf O O O Hf O O Hf O O O Hf O O Hf Hf Hf O Hf O O O O Hf O Hf O O O Hf Hf O O O O Hf O Hf O Hf O O O O Hf O O O O O O O Hf O O O O Hf Hf B O O O O O O B P O O B O B B O P O O O B O", "tags": "1011111110001011000010010010010011111100010010001011111110001100110001112112111111112222111212121212212112212222211121222121221212221121112112221111111111111111111111", "positions_angstrom": [[6.52, 3.752, 11.508], [1.604, 3.578, 8.62], [9.08, 1.716, 9.385], [2.772, 3.138, 10.878], [6.813, 4.693, 12.796], [8.247, 9.772, 9.88], [9.409, 0.744, 11.753], [5.959, 4.688, 10.27], [2.854, 9.374, 10.022], [5.848, 6.997, 8.983], [1.526, 3.075, 7.087], [8.261, 9.441, 5.356], [9.259, 2.16, 10.916], [1.726, 1.472, 7.022], [9.806, 6.097, 12.02], [0.562, 6.03, 13.09], [8.939, 3.014, 6.002], [4.393, 4.19, 7.029], [9.164, 0.213, 7.479], [5.529, 4.785, 5.971], [7.064, 6.926, 12.202], [5.599, 0.946, 6.185], [9.341, 0.075, 5.862], [8.873, 1.655, 16.506], [7.541, 5.536, 7.54], [2.897, 3.779, 6.424], [4.61, 1.192, 14.901], [0.413, 10.182, 5.6], [8.28, 0.438, 8.8], [2.089, 6.249, 12.473], [4.138, 5.215, 8.262], [7.196, 8.347, 5.988], [0.15, 3.005, 10.912], [8.993, 8.53, 11.96], [1.472, 1.095, 9.634], [0.834, 7.58, 15.673], [1.488, 9.969, 9.412], [5.649, 9.948, 13.21], [1.435, 9.415, 7.84], [3.192, 10.084, 5.951], [8.231, 4.339, 5.299], [0.379, 7.228, 14.154], [5.116, 2.912, 7.725], [6.744, 0.899, 8.514], [8.328, 6.813, 9.857], [7.1, 5.345, 5.981], [7.702, 2.66, 7.026], [7.386, 6.855, 8.484], [5.304, 9.384, 10.899], [7.171, 6.848, 5.3], [1.48, 2.694, 9.995], [4.934, 5.78, 9.559], [3.885, 2.148, 11.522], [7.927, 2.995, 11.282], [4.302, 10.076, 9.811], [8.557, 7.035, 11.482], [9.393, 9.77, 11.041], [1.708, 10.411, 6.583], [7.702, 8.119, 7.518], [9.097, 1.572, 5.21], [5.851, 0.162, 14.677], [3.125, 5.592, 14.952], [4.488, 10.1, 8.18], [6.295, 1.896, 7.323], [0.28, 9.394, 10.298], [4.189, 1.093, 10.346], [5.653, 8.899, 6.006], [4.717, 10.113, 6.571], [10.487, 3.394, 6.513], [5.314, 2.773, 11.9], [3.621, 6.779, 12.165], [3.878, 6.395, 10.607], [4.657, 5.972, 23.789], [1.029, 5.819, 20.12], [4.965, 5.981, 18.222], [6.096, 9.475, 22.263], [10.262, 2.249, 18.042], [0.916, 4.065, 18.135], [5.33, 6.076, 16.034], [7.471, 0.892, 19.619], [2.662, 7.879, 19.698], [4.896, 6.049, 12.951], [6.409, 2.565, 20.218], [6.25, 5.925, 20.072], [2.216, 5.974, 23.738], [0.846, 2.474, 22.257], [9.908, 9.474, 23.789], [4.981, 0.725, 21.971], [3.622, 6.028, 19.778], [2.002, 4.391, 16.216], [1.18, 0.781, 18.028], [10.23, 7.724, 21.975], [5.328, 9.531, 17.811], [4.982, 7.723, 21.976], [6.461, 4.492, 17.907], [10.232, 4.225, 21.973], [0.062, 9.424, 18.203], [2.216, 2.474, 23.731], [3.571, 9.77, 16.852], [8.762, 4.222, 23.366], [6.099, 2.474, 22.268], [7.575, 4.2, 19.693], [9.908, 5.973, 23.789], [7.557, 7.574, 19.685], [6.242, 7.668, 18.163], [4.982, 4.223, 21.975], [2.257, 0.722, 21.776], [8.806, 2.643, 19.362], [0.847, 5.975, 22.263], [2.216, 9.478, 23.736], [3.509, 4.222, 23.364], [7.467, 2.477, 23.745], [7.51, 4.219, 21.782], [9.198, 7.907, 18.602], [2.438, 4.149, 19.604], [10.353, 6.066, 18.509], [7.509, 0.729, 21.782], [6.198, 0.726, 18.164], [7.508, 7.724, 21.781], [4.657, 9.473, 23.787], [3.51, 0.722, 23.361], [1.015, 2.425, 20.101], [6.096, 5.973, 22.265], [3.382, 4.644, 17.669], [3.511, 7.722, 23.365], [7.466, 9.477, 23.736], [6.731, 9.451, 20.088], [2.259, 4.225, 21.777], [3.72, 7.622, 17.712], [8.761, 7.723, 23.365], [9.91, 2.472, 23.786], [10.23, 0.723, 21.971], [1.208, 7.671, 18.389], [3.743, 9.622, 19.514], [4.657, 2.471, 23.79], [9.2, 0.275, 18.736], [6.068, 9.665, 15.888], [2.463, 0.832, 19.675], [7.467, 5.975, 23.738], [3.518, 2.474, 19.532], [8.815, 5.807, 19.849], [2.259, 7.723, 21.781], [0.846, 9.474, 22.261], [8.762, 0.723, 23.366], [10.276, 3.586, 14.679], [3.23, 1.604, 12.898], [2.93, 2.945, 15.089], [7.224, 3.436, 15.918], [8.754, 4.548, 17.487], [2.397, 8.023, 15.72], [0.686, 6.094, 16.45], [7.52, 4.225, 17.046], [3.108, 1.525, 14.498], [1.143, 9.509, 20.109], [2.069, 0.56, 14.841], [4.978, 9.21, 12.246], [0.405, 4.564, 13.902], [6.25, 5.934, 12.679], [3.175, 8.502, 16.714], [9.064, 2.953, 14.301], [8.103, 2.26, 15.362], [10.47, 8.773, 16.314], [3.942, 8.339, 12.553], [0.329, 3.22, 15.859], [4.291, 5.863, 15.362], [7.193, 1.266, 14.61]]}, "structure_after_r2SCAN": {"cell_angstrom": [10.5, 10.5, 29.0], "elements": "Si O O O O O O O O O Si O Si O O Si Si Si O O O O Si O O O O O Si O O Si O O O Si Si O O O O O O O O Si O Si O O Si Si Si O Si Si Si Si O O Si O O Si O O O Si O O Si O O O Hf Hf Hf O O Hf Hf O O O O Hf O O O Hf O O Hf O O O Hf O O Hf Hf Hf O Hf O O O O Hf O Hf O O O Hf Hf O O O O Hf O Hf O Hf O O O O Hf O O O O O O O Hf O O O O Hf Hf B O O O O O O B P O O B O B B O P O O O B O", "tags": "1011111110001011000010010010010011111100010010001011111110001100110001112112111111112222111212121212212112212222211121222121221212221121112112221111111111111111111111", "positions_angstrom": [[6.536, 3.717, 11.46], [1.604, 3.578, 8.62], [9.082, 1.71, 9.388], [2.802, 3.086, 10.84], [6.757, 4.667, 12.763], [8.241, 9.764, 9.87], [9.417, 0.712, 11.743], [6.054, 4.633, 10.182], [2.835, 9.373, 10.03], [5.848, 6.997, 8.983], [1.526, 3.075, 7.087], [8.261, 9.441, 5.356], [9.276, 2.134, 10.925], [1.726, 1.472, 7.022], [9.727, 6.001, 11.865], [0.526, 5.937, 12.875], [8.939, 3.014, 6.002], [4.393, 4.19, 7.029], [9.164, 0.213, 7.479], [5.529, 4.785, 5.971], [7.016, 6.904, 12.174], [5.599, 0.946, 6.185], [9.341, 0.075, 5.862], [8.955, 1.528, 16.152], [7.541, 5.536, 7.54], [2.897, 3.779, 6.424], [4.705, 1.06, 14.704], [0.413, 10.182, 5.6], [8.28, 0.438, 8.8], [2.031, 6.19, 12.22], [4.138, 5.215, 8.262], [7.196, 8.347, 5.988], [0.165, 2.983, 10.909], [8.966, 8.493, 11.939], [1.462, 1.08, 9.622], [0.885, 7.52, 15.355], [1.471, 9.956, 9.412], [5.71, 9.835, 13.008], [1.435, 9.415, 7.84], [3.192, 10.084, 5.951], [8.231, 4.339, 5.299], [0.351, 7.18, 13.858], [5.116, 2.912, 7.725], [6.744, 0.899, 8.514], [8.315, 6.821, 9.828], [7.1, 5.345, 5.981], [7.702, 2.66, 7.026], [7.386, 6.855, 8.484], [5.294, 9.238, 10.768], [7.171, 6.848, 5.3], [1.485, 2.673, 9.986], [5.002, 5.727, 9.533], [3.927, 2.08, 11.436], [7.943, 2.97, 11.283], [4.294, 10.032, 9.777], [8.523, 7.017, 11.44], [9.382, 9.741, 11.034], [1.708, 10.411, 6.583], [7.702, 8.119, 7.518], [9.097, 1.572, 5.21], [5.959, 0.053, 14.459], [3.148, 5.506, 14.578], [4.488, 10.1, 8.18], [6.295, 1.896, 7.323], [0.261, 9.363, 10.28], [4.284, 1.064, 10.255], [5.653, 8.899, 6.006], [4.717, 10.113, 6.571], [10.487, 3.394, 6.513], [5.31, 2.775, 11.854], [3.556, 6.735, 12.137], [4.027, 6.25, 10.686], [4.732, 5.866, 23.35], [1.136, 5.779, 19.696], [5.034, 5.857, 17.683], [6.171, 9.369, 21.824], [10.381, 2.165, 17.697], [0.992, 4.008, 17.759], [5.334, 5.896, 15.555], [7.535, 0.815, 19.191], [2.723, 7.716, 19.263], [4.884, 6.073, 13.131], [6.462, 2.474, 19.782], [6.322, 5.814, 19.643], [2.29, 5.868, 23.299], [0.92, 2.368, 21.818], [9.983, 9.368, 23.35], [5.056, 0.619, 21.532], [3.714, 5.9, 19.318], [2.105, 4.322, 15.83], [1.268, 0.667, 17.613], [10.305, 7.618, 21.536], [5.443, 9.409, 17.509], [5.057, 7.617, 21.537], [6.542, 4.395, 17.454], [10.306, 4.119, 21.534], [0.122, 9.351, 17.826], [2.29, 2.368, 23.292], [3.729, 9.642, 16.445], [8.837, 4.117, 22.927], [6.174, 2.368, 21.829], [7.61, 4.107, 19.264], [9.983, 5.868, 23.35], [7.618, 7.448, 19.25], [6.336, 7.524, 17.71], [5.056, 4.117, 21.536], [2.332, 0.616, 21.337], [8.85, 2.57, 18.917], [0.922, 5.869, 21.824], [2.29, 9.372, 23.297], [3.584, 4.116, 22.924], [7.541, 2.371, 23.306], [7.584, 4.114, 21.343], [9.28, 7.818, 18.234], [2.542, 4.051, 19.183], [10.417, 5.977, 18.1], [7.584, 0.623, 21.343], [6.268, 0.649, 17.744], [7.583, 7.618, 21.342], [4.731, 9.367, 23.348], [3.584, 0.616, 22.922], [1.061, 2.305, 19.654], [6.171, 5.867, 21.826], [3.466, 4.483, 17.267], [3.585, 7.616, 22.926], [7.541, 9.371, 23.297], [6.752, 9.337, 19.61], [2.334, 4.12, 21.338], [3.779, 7.488, 17.275], [8.836, 7.617, 22.926], [9.985, 2.366, 23.347], [10.305, 0.617, 21.532], [1.284, 7.588, 17.939], [3.806, 9.489, 19.096], [4.732, 2.365, 23.351], [9.286, 0.199, 18.384], [6.258, 9.52, 15.607], [2.544, 0.698, 19.245], [7.541, 5.869, 23.299], [3.571, 2.354, 19.113], [8.886, 5.689, 19.42], [2.334, 7.618, 21.342], [0.921, 9.368, 21.822], [8.837, 0.617, 22.927], [10.353, 3.445, 14.374], [3.291, 1.358, 12.716], [3.051, 2.835, 14.779], [7.302, 3.305, 15.512], [8.843, 4.484, 17.01], [2.444, 7.965, 15.315], [0.746, 6.014, 16.072], [7.611, 4.134, 16.612], [3.197, 1.374, 14.32], [1.213, 9.403, 19.688], [2.135, 0.456, 14.701], [4.99, 9.108, 12.117], [0.453, 4.462, 13.62], [6.275, 5.918, 12.717], [3.278, 8.399, 16.295], [9.168, 2.804, 13.95], [8.191, 2.126, 15.014], [10.5, 8.712, 15.944], [3.926, 8.275, 12.465], [0.436, 3.079, 15.524], [4.447, 5.776, 14.612], [7.281, 1.142, 14.252]]}, "run_times": ["melt and quench of 2 cells with the learned potential PET-MAD, 64 runs (166 atoms): 1,981 to 5,864 s each on 4 vCPUs (AMD EPYC, Intel Xeon).", "r²SCAN relaxation, 127 runs (166 atoms): 99 to 917 s each on 16 vCPUs (AMD EPYC, Intel Xeon).", "HSE06 single point, 4 runs (166 atoms): 399 to 1,049 s each on 16 vCPUs (AMD EPYC, Intel Xeon)."]}